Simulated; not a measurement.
{"formula": "Mn3PaSe6", "space_group": "R3", "property": "Bader charges", "method": {"name": "r²SCAN, with Bader's analysis of the density", "program": "our DFT code", "known_error": "In our tests on over 100 crystals, our DFT code's and VASP's mean charges of an element differed by 0.01 e in the median, and by about 0.3 e at most, in perchlorates, where our DFT code's match a calculation with all the electrons."}, "notes": ["A Bader charge is not an oxidation state: in a salt it's usually smaller, and in an alloy it also counts how the atoms share the space.", "Our own script averages the atoms' charges, and gives any maximum of the density on a bond between two like atoms of a non-metal or metalloid to those atoms.", "Electrons between the atoms, as in an electride, count as an atom's unless the density has a maximum there.", "The values leave out spin–orbit coupling.", "The remaining notes are on the crystal's structure and ground state.", "Few compounds of Pa have been made, so a missing competing phase is likelier than usual.", "A partly filled 5f shell has several states in r²SCAN, and a calculation can end in one that is up to 0.1 eV per atom above the lowest, with another gap and another ranking of the magnetic orders.", "r²SCAN puts the filled 5f levels of protactinium too high and the empty ones too low, which can close a gap, and then makes its magnetic order unreliable.", "Without a U, r²SCAN can turn an insulating sulfide or selenide with moments into a metal, as r²SCAN did GaV₄S₈ in our tests, though most such metals had no gap in HSE06 either.", "r²SCAN can give a metal moments that are too large, or that the real one lacks, and can choose the wrong order."], "caution": "The crystal's structure or ground state is in some doubt; see the notes after the results.", "values": {"mean_charges_e": {"Mn": 1.21, "Pa": 2.16, "Se": -0.96}, "mean_basin_volumes_Å3": {"Mn": 12.3, "Pa": 20.1, "Se": 30.5}}, "structure": {"cell": {"a": 6.693, "c": 18.555}, "sites": [["Mn", "3a", 0, 0, 0], ["Mn", "3a", 0, 0, 0.187], ["Mn", "3a", 0, 0, 0.4984], ["Pa", "3a", 0, 0, 0.6842], ["Se", "9b", 0.0087, 0.6567, 0.2552], ["Se", "9b", 0.0173, 0.3655, 0.7602]], "relaxed_in": "r²SCAN", "starting_structure": "a calculated one from the Alexandria database"}, "ground_state": {"method": "r²SCAN", "program": "our DFT code", "energy_above_hull_meV_per_atom": 66, "magnetic_order": "ferromagnetic", "kind_of_order_is_decided_in_this_method": false}, "notes_on_the_results": {"notes": ["The remaining notes are on the crystal's structure and ground state.", "The ground state's moments on protactinium are the spins alone, without the orbital moments that spin–orbit coupling brings. The real moments on protactinium, and their order, may be quite different, or they may vanish.", "The magnetic order is undecided, since the lowest states are too close to rank with confidence."]}, "run_times": {"this_property": ["Our DFT code, r²SCAN single point with Bader charges (10 atoms, 432 k-points, spin-polarised): 93 s on 16 vCPUs (Intel Xeon)."]}}